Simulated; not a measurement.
{"formula": "HgNpVI6", "space_group": "P312", "property": "Bader charges", "method": {"name": "r²SCAN+U+rVV10 (U = 1 eV on V), with Bader's analysis of the density", "program": "our DFT code", "known_error": "In our tests on over 100 crystals, our DFT code's and VASP's mean charges of an element differed by 0.01 e in the median, and by about 0.3 e at most, in perchlorates, where our DFT code's match a calculation with all the electrons."}, "notes": ["A Bader charge is not an oxidation state: in a salt it's usually smaller, and in an alloy it also counts how the atoms share the space.", "Our own script averages the atoms' charges, and gives any maximum of the density on a bond between two like atoms of a non-metal or metalloid to those atoms.", "The values leave out spin–orbit coupling.", "The remaining notes are on the crystal's structure and ground state.", "A partly filled 5f shell has several states in r²SCAN, and a calculation can end in one that is up to 0.1 eV per atom above the lowest, with another gap and another ranking of the magnetic orders.", "The ground state's moments on neptunium are the spins alone, without the orbital moments that spin–orbit coupling brings. The real moments on neptunium, and their order, may be quite different, or they may vanish.", "r²SCAN puts the filled 5f levels of neptunium too high and the empty ones too low, so the real gap may be much wider than r²SCAN's, as it was by 1.5 to 2 eV in our tests of three dioxides.", "The ground state leaves out spin–orbit coupling, which may narrow its gap.", "r²SCAN+U+rVV10 can choose the wrong magnetic order, or give one to a crystal that really has none."], "caution": "The crystal's structure or ground state is in some doubt; see the notes after the results.", "values": {"mean_charges_e": {"Hg": 0.01, "Np": 1.88, "V": 1.24, "I": -0.52}, "mean_basin_volumes_Å3": {"Hg": 42.4, "Np": 21.3, "V": 13.3, "I": 46.8}}, "structure": {"cell": {"a": 7.286, "c": 8.678}, "sites": [["Hg", "1a", 0, 0, 0], ["Np", "1d", "1/3", "2/3", 0.5], ["V", "1f", "2/3", "1/3", 0.5], ["I", "6l", 0.3535, 0.0153, 0.6967]], "relaxed_in": "r²SCAN+U+rVV10 (U = 1 eV on V)", "starting_structure": "a calculated one from the Alexandria database"}, "ground_state": {"method": "r²SCAN+U+rVV10", "program": "our DFT code", "energy_above_hull_meV_per_atom": 135, "magnetic_order": "ferromagnetic"}, "notes_on_the_results": {"notes": ["The basins leave out 10% of the cell, where the density is under 0.001 electrons per bohr³.", "The remaining notes are on the crystal's structure and ground state.", "The crystal's strongest bonds, judged by their lengths, formed layers before its relaxation, and now form a three-dimensional network."]}, "run_times": {"this_property": ["Our DFT code, r²SCAN+U+rVV10 single point with Bader charges (9 atoms, 192 k-points, spin-polarised): 4.2 min on 16 vCPUs (Intel Xeon)."]}}